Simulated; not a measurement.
{"formula": "Sr2V3O8(OH)", "space_group": "P2_1/m", "property": "magnetic ordering temperature, exchange couplings and magnons", "method": {"name": "r²SCAN+U (U = 1 eV on V) fit to collinear orders' energies, with a classical Monte Carlo", "program": "The DFT code and UppASD 6.0.2", "known_error": "On oxides and fluorides with a U it was mostly too low, and came within a quarter of the measured ordering temperature for 7 of 9 in our first test but only 1 of 11 in a second, where it gave 0.1 to 2 times the measured one, and it was far too high for a ferromagnetic iodide."}, "notes": ["These values belong to the calculated collinear order, which may well not be the real one, and another order would have others.", "The couplings are from the energies of collinear orders, with the relaxed crystal held. 13 runs were made, in cells of up to 60 atoms. The k-meshes have 12 to 24 points.", "The Curie–Weiss temperature is much rougher than an ordering temperature, and can have the wrong sign where couplings compete.", "A coupling's neighbours are the number of such pairs that an atom of its first site has, on average.", "With the same couplings, quantum spins S would have mean-field and Curie–Weiss temperatures (S + 1)/S times as large as these classical ones.", "With a U the couplings and magnons may still be too strong. Classical spins order too low, which can hide that in the temperature.", "An element's sites are numbered as they come in the structure.", "The remaining notes are on the crystal's structure and ground state.", "In our tests on oxides, the gap in r²SCAN with a U missed measured ones by 0.5 eV on average, and was about as often too wide as too narrow.", "r²SCAN+U can choose the wrong magnetic order, or give one to a crystal that really has none."], "caution": "Some of these results are doubtful; see the notes after them.", "values": {"neel_temperature_K": null, "mean_field_temperature_K": 56, "curie_weiss_temperature_K": -56, "model_keeps_the_order": true, "magnon_bandwidth_meV": 15, "fastest_magnon_speed_km_per_s": 6.8, "mean_spins_with_what_they_induce_μB": {"V1": 2.0}, "chief_couplings": [{"pair": "V1–V1", "distance_Å": 3.06, "neighbours": 2, "spins": "opposed", "J_meV": -7.24}, {"pair": "V1–V1", "distance_Å": 6.12, "neighbours": 2, "spins": "parallel", "J_meV": 0.03}]}, "structure": {"cell": {"a": 7.611, "b": 6.116, "c": 8.773, "beta": 111.88}, "sites": [["Sr", "2e", 0.2628, 0.25, 0.7514], ["Sr", "2e", 0.6712, 0.25, 0.5902], ["V", "2a", 0, 0, 0], ["V", "2e", 0.0393, 0.25, 0.3407], ["V", "2e", 0.4434, 0.25, 0.1761], ["O", "2e", 0.1953, 0.25, 0.0575], ["O", "2e", 0.2705, 0.25, 0.4553], ["O", "2e", 0.5471, 0.25, 0.0375], ["O", "2e", 0.8183, 0.25, 0.9205], ["O", "2e", 0.9247, 0.25, 0.4701], ["O", "4f", 0.0144, 0.5117, 0.7801], ["O", "4f", 0.4889, 0.527, 0.7003], ["H", "2e", 0.7135, 0.25, 0.9621]], "relaxed_in": "r²SCAN+U (U = 1 eV on V)", "starting_structure": "a measured one from the Crystallography Open Database"}, "ground_state": {"method": "r²SCAN+U", "program": "dft", "energy_above_hull_meV_per_atom": 0, "magnetic_order": "antiferromagnetic"}, "notes_on_the_results": {"notes": ["They are fitted to E = −Σ J e·e over pairs of unit vectors, so a positive J favours parallel spins. There are 4 couplings, out to 8.8 Å, which take in those of longer bonds. Of the couplings, 2 are too small to tell from none, and taken as none. The fit misses the energies by 0.02 meV per spin, where those energies span 15 meV per spin.", "All of one atom's couplings add up to: V1 +14.5 meV. In such a sum each counts as positive where it favours this order. In the model, parallel spins lie 14 meV per spin above this order, with the structure held.", "In the model this order is stable against every small turn, so no spiral, canting or other order lies lower.", "In a classical Monte Carlo (UppASD) it orders at 1.8 K, against 56 K in mean field. Its couplings of over a twentieth of the strongest join the spins only into chains. The Monte Carlo's figure then rests on what little holds the order together, and on the shape of the sample that was simulated, so it isn't given as a value. Whether and where the real crystal orders would also depend on quantum fluctuations and on the anisotropy, which is left out.", "The magnons are from linear spin-wave theory without anisotropy. The long waves' speed in the slowest direction couldn't be settled."]}, "run_times": {"this_property": ["r²SCAN+U single point, 13 runs (spin-polarised): from 14 s (30 atoms, 24 k-points) to 62 s (60 atoms, 18 k-points) on 16 vCPUs (AMD EPYC), summing to 7.5 min.", "UppASD, classical Heisenberg Monte Carlo temperature scan with the model's ground state and spin waves (2 spins and 4 couplings per cell, supercells of some thousands of spins): 23 s on 16 vCPUs (AMD EPYC).", "Together these used 2.1 vCPU-hours."]}}